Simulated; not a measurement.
{"formula": "RbAsSeO6", "space_group": "P312", "property": "refractive index and optical absorption", "method": {"name": "r²SCAN by independent particles, moved to HSE06's gap, without excitons, local fields, phonons or spin–orbit coupling", "program": "dft", "known_error": "In our tests on 54 crystals with direct gaps over 1.2 eV, it missed the refractive index measured below the gap by 3% on average, while Abbe numbers were about a quarter too high, and absorption near the edge was often only half the measured."}, "notes": ["The remaining notes are on the crystal's structure and ground state.", "The gap in r²SCAN is typically 20 to 30% too narrow, by our tests."], "structure": {"cell": {"a": 4.821, "c": 6.456}, "sites": [["Rb", "1a", 0, 0, 0], ["As", "1d", "1/3", "2/3", 0.5], ["Se", "1f", "2/3", "1/3", 0.5], ["O", "6l", 0.3836, 0.005, 0.3401]], "relaxed_in": "r²SCAN", "starting_structure": "a calculated one from the Alexandria database"}, "values": {"refractive_index_at_long_wavelengths": 1.75, "electronic_permittivity": 3.05, "refractive_index_at_589_nm": 1.77, "refractive_index_at_589_nm_by_polarisation": {"across c": 1.8, "along c": 1.71}, "birefringence_at_long_wavelengths": 0.074, "birefringence_at_589_nm": 0.082, "abbe_number": 45, "onset_of_direct_absorption_at_1_per_μm_eV": 5.19, "onset_above_band_gap_eV": 0.39, "onset_of_direct_absorption_at_10_per_μm_eV": 5.58, "direct_absorption_at_589_nm_per_μm": 0, "efficiency_of_an_ideal_solar_cell_0.5_μm_thick_by_direct_absorption_percent": 0.0}, "ground_state": {"method": "r²SCAN", "program": "dft", "energy_above_hull_meV_per_atom": 36, "magnetic_order": "none"}, "notes_on_the_results": {"notes": ["Every transition is moved up by 1.25 eV, which makes the least direct gap 5.01 eV, as in HSE06. The band gap in HSE06 is 4.80 eV, and without phonons nothing is absorbed between the two.", "The transition across r²SCAN's least direct gap, at Γ, is weak: its Kane energy 2|p|²/m is 0.02 eV, as a mean over polarisations (0.03 across c and 0.00 along c). That is summed over the 2 transitions within about 0.03 eV of the lowest. The first transition at that point whose mean Kane energy is 1 eV or more lies 0.38 eV higher.", "Some polarisation reaches 1 per μm at 5.15 eV, and at 5.33 eV all of them do, a spread of 0.17 eV. By axis, it is first reached at 5.15 eV across c and 5.33 eV along c.", "Up to 12 eV, the mean ε₂, smoothed by 0.1 eV, has 6 peaks, of which the lowest in energy and the most prominent are 2.0 at 5.9 eV, 3.4 at 9.8 eV, 5.4 at 11.1 eV and 5.6 at 11.5 eV.", "The onsets share the error of HSE06's gap. In our tests on crystals other than halides to which it gave 4 to 6 eV, HSE06 missed 14 measured band gaps by 0.4 eV on average, nearly always too narrow, and 28 edges of absorption by as much, either way."]}, "run_times": {"this_property": ["HSE06 single point with band energies (9 atoms, 48 k-points, bands at 3 k-points): 18 s on 16 vCPUs (Intel Xeon).", "r²SCAN single point with independent-particle optics (9 atoms, 150 k-points, 75-point k-mesh for the optics, 67 bands, k·p interpolation between the k-points): 23 s on 4 vCPUs (Intel Xeon).", "r²SCAN single point with independent-particle optics (9 atoms, 150 k-points, 1 k-point for the optics, 17 empty bands): 9 s on 4 vCPUs (AMD EPYC).", "Together these used 6.9 vCPU-minutes."]}}